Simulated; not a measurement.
{"formula": "AgVOF4", "space_group": "P2_1/c", "property": "elastic stiffness", "method": {"name": "r²SCAN, from the stresses under strains of about 1% with the atoms relaxed, at 0 K", "program": "dft", "known_error": "In our tests of r²SCAN on semiconductors and insulators without moments, the bulk modulus was typically 6% from the measured one (167 crystals), and the shear modulus 4%, mostly too high (57)."}, "notes": ["The constants are the independent ones, in Voigt's notation, with x along a and y in the plane of a and b.", "The first three moduli are a polycrystal's, as Hill's means of Reuss's and Voigt's bounds, and they give the sound speeds and the Debye temperature. The hydrostatic bulk modulus is a single crystal's, in the limit of zero pressure. The minimum conductivity is Cahill's estimate of what vibrations alone would carry in the same solid fully disordered, at high temperature, and isn't the crystal's.", "An elastically stable crystal can still have unstable vibrations.", "The remaining notes are on the crystal's structure and ground state.", "r²SCAN puts Cu's and Ag's filled d levels too high, so such a compound's gap is typically 1 to 2 eV too narrow, and can close."], "caution": "The crystal's structure or ground state is in some doubt; see the notes after the results.", "structure": {"cell": {"a": 5.439, "b": 4.912, "c": 13.811, "beta": 98.48}, "sites": [["Ag", "4e", 0.1739, -0.0317, 0.4159], ["V", "4e", 0.3412, -0.0018, 0.1419], ["O", "4e", 0.1693, 0.7036, 0.5712], ["F", "4e", 0.1163, 0.2126, 0.1878], ["F", "4e", 0.3894, 0.2217, 0.5599], ["F", "4e", 0.3507, 0.1094, 0.8717], ["F", "4e", 0.3809, 0.6748, 0.7592]], "relaxed_in": "r²SCAN", "starting_structure": "a calculated one from the Materials Project"}, "values": {"bulk_modulus_GPa": 27.3, "shear_modulus_GPa": 11.7, "young_modulus_GPa": 30.7, "poisson_ratio": 0.31, "elastically_stable": true, "elastic_constants_GPa": {"C11": 46.7, "C12": 24.8, "C13": 15.6, "C22": 45.8, "C23": 19.4, "C33": 43.7, "C44": 12.6, "C55": 8.2, "C66": 15.4, "C15": 5.4, "C25": 3.8, "C35": 3.2, "C46": 3.8}, "density_g_per_cm3": 4.56, "hydrostatic_bulk_modulus_GPa": 26.1, "bulk_modulus_bounds_GPa": [26.1, 28.4], "shear_modulus_bounds_GPa": [11.0, 12.3], "universal_anisotropy_index": 0.68, "bulk_over_shear_modulus": 2.33, "young_moduli_along_x_y_z_GPa": [31.3, 29.4, 34.5], "linear_compressibilities_along_x_y_z_per_TPa": [13.4, 9.75, 15.2], "longitudinal_sound_speed_km_per_s": 3.06, "transverse_sound_speed_km_per_s": 1.6, "mean_sound_speed_km_per_s": 1.79, "debye_temperature_K": 226, "minimum_lattice_thermal_conductivity_W_per_m_K": 0.63}, "ground_state": {"method": "r²SCAN", "program": "dft", "energy_above_hull_meV_per_atom": 0, "magnetic_order": "none"}, "notes_on_the_results": {"notes": ["The remaining notes are on the crystal's structure and ground state.", "The crystal's relaxation moved far from the starting structure."]}, "run_times": {"this_property": ["r²SCAN relaxation in a fixed cell for the elastic constants, 9 runs (28 atoms, 60 k-points): from 11 s (1 step) to 40 s (6 steps) on 16 vCPUs (AMD EPYC), summing to 4.5 min."]}}